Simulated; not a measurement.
{"formula": "SmMo2SbO9", "space_group": "C2/c", "property": "Mössbauer parameters", "of": {"nucleus": "121Sb"}, "method": {"name": "r²SCAN", "program": "our DFT code", "known_error": "In our tests its isomer shifts missed 16 measured ones by 0.5 mm/s on average, and its quadrupole couplings missed 83 measured ones of various elements, three of them Sb's, by 10% in the median."}, "notes": ["The parameters are for atoms at rest. Velocities are for the γ ray of 37.13 keV. The coupling is eQVzz, for the ground level's tabulated quadrupole moment Q of −543 mb (Stone, IAEA, INDC(NDS)-0833, 2021).", "The isomer shift is against InSb, from the density at the nucleus by a straight line that is fitted to the measured shifts of 16 sites. In our tests that line put InSb itself at +0.47 mm/s, and not at zero. How well it ranks similar crystals hasn't been tested. Any hyperfine field from the 4f moments of Sm is left out.", "Spin–orbit coupling is left out, which can move the gradients at and beside Sb. In our tests it moved some heavy elements' by next to nothing, and Bi's in Bi₂Se₃ by over half.", "The remaining notes are on the crystal's structure and ground state.", "Sm is calculated as trivalent, with its 4f electrons held in the core, so their moment and levels are left out. Its PAW file is pslibrary's, regenerated with an added f projector that was set by agreement with VASP.", "Sm's empty 4f level may really lie below the conduction band, and narrow the gap.", "The gap in r²SCAN is usually too narrow, unless a real 4f level lies inside it.", "The ground state's values with spin–orbit coupling are our DFT code's without it, plus the changes that VASP finds in r²SCAN, since our DFT code can't add it with our PAW files that hold 4f electrons in the core."], "values": {"sites": {"Sb": {"isomer_shift_mm_per_s": -3.77, "quadrupole_coupling_mm_per_s": 17.54, "Vzz_1e21_V_per_m2": -40.0, "asymmetry": 0.04, "Vzz_axis": "at 38° to its shortest bond (to O)"}}}, "structure": {"cell": {"a": 13.029, "b": 14.312, "c": 10.843, "beta": 123.77}, "sites": [["Sm", "4e", 0, 0.1249, 0.25], ["Sm", "4e", 0, 0.6729, 0.25], ["Mo", "8f", 0.1541, 0.1058, 0.0274], ["Mo", "8f", 0.247, 0.1877, 0.6969], ["Sb", "8f", 0.1347, 0.4843, 0.536], ["O", "8f", 0.0183, 0.4426, 0.6001], ["O", "8f", 0.0798, 0.0159, 0.9001], ["O", "8f", 0.0846, 0.2122, 0.9385], ["O", "8f", 0.1208, 0.262, 0.277], ["O", "8f", 0.1385, 0.0869, 0.1771], ["O", "8f", 0.1411, 0.1632, 0.5094], ["O", "8f", 0.18, 0.2672, 0.7556], ["O", "8f", 0.189, 0.4084, 0.9254], ["O", "8f", 0.2089, 0.4211, 0.1985]], "relaxed_in": "r²SCAN", "starting_structure": "a calculated one from the Materials Project"}, "ground_state": {"method": "r²SCAN", "program": "our DFT code", "energy_above_hull_meV_per_atom": 0, "magnetic_order_without_4f_moments": "none"}, "notes_on_the_results": {"notes": ["By Löwdin's projections, Sb's valence shell holds 1.68 s and 1.83 p electrons, of which the p orbital along the axis of Vzz holds 0.84 electrons, and the two across it 0.49 each on average. These counts move charge from anions to cations, so they compare only between sites with like neighbours, and to about 0.03 electron. In our tests such counts followed large changes of a gradient, but not always those of about 10%. In a few test crystals an s electron was worth about −19 mm/s of shift, and a p electron +1."]}, "run_times": {"this_property": ["Our DFT code, r²SCAN single point with electric field gradients (52 atoms, 48 k-points): 59 s on 16 vCPUs (AMD EPYC).", "Our DFT code, r²SCAN single point (52 atoms, 48 k-points): 60 s on 16 vCPUs (AMD EPYC).", "Together these used 32 vCPU-minutes."]}}